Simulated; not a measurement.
{"material": "amorphous Ta₅₉Ti₃₁Hf₁₀ oxide", "family": "optical oxide films and glasses", "design": {"base": "Ta", "second": "Ti", "second_percent": 31, "third": "Hf", "third_percent": 10, "fourth": null, "fourth_percent": 0}, "nominal_atomic_percent": {"Hf": 3.03, "O": 69.65, "Ta": 17.91, "Ti": 9.41}, "method": "One cell of this glass, which learned potentials quenched from the melt and DFT then relaxed. One cell's values scatter about the glass's. Springs kept the hot anions from pairing. So fast a quench leaves more disorder than a real glass has, and the composition may really crystallise or unmix. VASP then calculated the cells in r²SCAN+rVV10 at one k-point, without spin. A cell counts as relaxed if no force is over 0.15 eV/Å. A learned potential proposes how the ions follow a strain or a field, and directions in which it slides are pinned. That can leave one cell's modulus a fifth too high. The moduli are Voigt's averages, an upper bound. Neighbours are counted within 1.32 times the cation's usual distance to its three nearest anions, and their means are over the cations. The mean bond length averages each kind of bond's median. The formation energy is from the elements' crystals and molecules, whose runs had their own cutoff and k-meshes, with no correction. The electrons' responses are plain r²SCAN's. The spectrum is of independent electrons on a finer mesh, with the empty bands raised by HSE06's shift. Tauc's line is fitted where α is 30,000 to 200,000 per cm, and no gap is given where it ends well below the cells' lowest transitions. The index is at 633 nm, from ε∞ in a finite field, with that spectrum's dispersion.", "check_against_measurements": {"summary": "Against measurements on dense films and bulk glasses of oxides and oxynitrides, this method's mean error, and its root-mean-square error in a change, were: density 1% low and 5% (45 cases); Young's modulus 18% low and 21% (29 cases); index 1% high and 3% (34 cases); dielectric constant κ 3% low and 37% (76 cases); Tauc gap 13% low and 23% (31 cases, and 1 with no value). Over amorphous materials of all sorts, they were 1% high and 2% for 50 bond lengths, and 1% high and 13% for 53 coordination numbers. No formation energy or thermal conductivity was compared.", "properties": {"density": {"bar": "met", "least_change_taken_as_resolved": "12%"}, "Young's modulus": {"bar": "missed, with an error in a change of 21% (23% among films), against a bar of 11% and 64% for predicting no change", "least_change_taken_as_resolved": "26%"}, "refractive index": {"bar": "missed, with an error in a change of 4.1% among films, against a bar of 3.5% and 19% for predicting no change", "least_change_taken_as_resolved": "7%"}, "dielectric constant κ": {"bar": "missed, with an error in a change of 37% (45% among films), against a bar of 15% and 90% for predicting no change", "least_change_taken_as_resolved": "57%"}, "Tauc gap": {"bar": "missed, with an error in a change of 23%, against a bar of 9% and 39% for predicting no change", "least_change_taken_as_resolved": "26%"}, "mean bond length": {"bar": "missed, with an error in a change of 2.7% among films, against a bar of 2% and 22% for predicting no change", "least_change_taken_as_resolved": "4%"}, "mean coordination number": {"bar": "missed, with an error in a change of 13% (15% among films), against a bar of 10% and 69% for predicting no change", "least_change_taken_as_resolved": "17%"}}}, "atoms_in_the_cell": {"Hf": 3, "O": 71, "Ta": 18, "Ti": 10}, "density_g_per_cm3": 6.675, "youngs_modulus_gpa": 82.711, "mean_coordination": 5.548, "mean_bond_length_angstrom": 1.967, "formation_energy_ev_per_atom": -3.144, "static_dielectric_constant": 20.265, "refractive_index": 2.164, "tauc_gap_ev": 4.378, "bulk_modulus_gpa": 70.756, "shear_modulus_gpa": 31.686, "electronic_dielectric_constant": 4.468, "hse06_gap_between_levels_at_gamma_ev": 4.227, "failures": [], "structure_from_the_learned_potential": {"cubic_cell_side_angstrom": 11.082, "positions_angstrom": {"Hf": [[8.614, 4.714, 0.005], [0.857, 9.574, 7.405], [4.891, 3.858, 2.361]], "O": [[3.04, 2.391, 6.004], [2.888, 9.762, 7.524], [5.064, 10.919, 6.9], [7.652, 9.497, 10.054], [1.111, 9.888, 0.757], [3.04, 10.098, 10.163], [7.028, 5.952, 5.84], [8.227, 0.617, 8.545], [7.543, 0.634, 0.601], [5.251, 0.65, 10.065], [4.59, 3.007, 0.489], [1.154, 6.961, 0.538], [6.112, 2.208, 8.096], [3.236, 3.038, 3.218], [8.928, 9.365, 1.735], [0.594, 4.084, 1.477], [3.692, 8.165, 0.903], [2.694, 10.958, 5.176], [4.679, 9.905, 4.069], [7.882, 10.182, 6.332], [3.78, 5.479, 1.612], [8.598, 2.139, 3.783], [10.93, 1.534, 0.496], [5.958, 5.732, 7.994], [5.082, 3.704, 6.364], [4.806, 1.454, 4.601], [9.579, 1.832, 6.208], [7.035, 7.818, 1.181], [0.74, 0.492, 7.524], [5.508, 8.068, 5.687], [0.565, 3.737, 7.118], [0.824, 1.258, 3.04], [7.744, 7.896, 7.841], [9.987, 10.893, 4.406], [0.975, 6.191, 5.58], [9.64, 5.99, 7.074], [3.727, 6.359, 7.158], [3.473, 1.42, 8.159], [5.02, 5.653, 4.282], [5.854, 1.871, 2.114], [5.135, 8.933, 8.716], [7.985, 3.796, 7.661], [0.359, 8.813, 5.651], [7.979, 6.071, 3.298], [9.932, 4.264, 4.552], [8.699, 3.803, 1.804], [0.905, 1.999, 5.267], [7.243, 10.924, 3.59], [10.565, 7.647, 3.275], [1.688, 6.148, 3.201], [9.37, 6.38, 0.881], [7.049, 3.223, 10.484], [0.918, 8.652, 9.2], [6.552, 3.63, 3.736], [3.048, 0.232, 2.431], [7.948, 8.344, 4.055], [5.528, 10.065, 1.342], [10.172, 3.91, 10.235], [6.848, 1.66, 5.836], [2.212, 8.83, 3.026], [2.272, 4.366, 10.822], [7.814, 5.506, 9.447], [2.362, 1.704, 0.229], [2.877, 8.153, 5.359], [1.514, 2.672, 9.18], [4.523, 3.932, 9.132], [9.988, 9.571, 8.102], [3.035, 7.284, 9.583], [6.238, 5.204, 1.434], [5.396, 6.649, 10.306], [5.191, 7.777, 2.88]], "Ta": [[1.313, 0.589, 1.258], [5.062, 5.499, 6.203], [6.337, 7.2, 4.318], [8.996, 7.494, 2.313], [4.208, 10.582, 8.833], [5.335, 6.811, 1.047], [4.836, 1.742, 6.613], [8.236, 9.731, 8.211], [1.97, 8.467, 10.693], [6.632, 1.616, 3.821], [1.827, 5.508, 1.481], [7.342, 9.832, 0.772], [10.803, 4.991, 6.053], [1.605, 2.096, 7.355], [3.954, 9.543, 2.416], [2.536, 1.49, 4.156], [8.053, 1.976, 7.274], [1.284, 7.77, 4.299]], "Ti": [[3.891, 9.569, 5.728], [4.55, 7.151, 8.726], [0.538, 3.123, 10.912], [8.358, 4.175, 3.441], [8.398, 10.022, 4.643], [6.131, 1.72, 0.161], [3.316, 3.063, 10.196], [6.326, 3.969, 8.895], [10.295, 1.552, 4.48], [7.885, 6.149, 7.669]]}}, "structure_relaxed_by_dft": {"cubic_cell_side_angstrom": 11.039, "positions_angstrom": {"Hf": [[8.361, 4.779, 0.072], [0.77, 9.517, 7.399], [4.932, 3.88, 2.344]], "O": [[3.016, 2.437, 5.998], [2.793, 9.796, 7.533], [4.99, 10.897, 6.853], [7.568, 9.436, 10.051], [1.133, 9.847, 0.75], [3.098, 9.945, 10.149], [7.047, 5.834, 5.764], [8.142, 0.607, 8.526], [7.54, 0.669, 0.602], [5.25, 0.631, 10.001], [4.576, 3.006, 0.484], [1.165, 6.897, 0.602], [6.07, 2.199, 8.053], [3.221, 3.107, 3.168], [8.951, 9.355, 1.745], [0.518, 4.122, 1.531], [3.694, 8.116, 0.924], [2.629, 10.968, 5.163], [4.693, 9.826, 4.126], [7.868, 10.172, 6.287], [3.846, 5.474, 1.554], [8.564, 2.089, 3.753], [11.006, 1.58, 0.453], [5.883, 5.753, 7.907], [5.066, 3.737, 6.336], [4.763, 1.479, 4.564], [9.535, 1.842, 6.173], [7.04, 7.806, 1.262], [0.682, 0.492, 7.498], [5.474, 7.763, 5.686], [0.548, 3.726, 7.186], [0.854, 1.346, 3.007], [7.707, 7.854, 7.748], [10.004, 10.879, 4.377], [0.999, 6.124, 5.572], [9.617, 5.972, 7.021], [3.637, 6.303, 7.134], [3.439, 1.452, 8.164], [5.049, 5.544, 4.144], [5.834, 1.875, 2.094], [5.121, 8.907, 8.557], [7.921, 3.809, 7.573], [0.266, 8.736, 5.652], [7.985, 6.015, 3.269], [9.951, 4.167, 4.522], [8.702, 3.74, 1.778], [0.903, 2.061, 5.268], [7.251, 10.845, 3.54], [10.579, 7.572, 3.265], [1.82, 6.114, 3.251], [9.314, 6.388, 0.841], [6.97, 3.21, 10.39], [0.901, 8.556, 9.168], [6.574, 3.592, 3.697], [3.054, 0.241, 2.498], [7.942, 8.297, 4.045], [5.509, 10.039, 1.367], [9.966, 3.97, 10.24], [6.806, 1.655, 5.793], [2.219, 8.785, 3.051], [2.23, 4.276, 10.859], [7.705, 5.483, 9.366], [2.588, 1.439, 0.128], [2.821, 8.159, 5.444], [1.457, 2.646, 9.214], [4.469, 3.938, 9.125], [9.896, 9.538, 8.142], [3.033, 7.187, 9.579], [6.313, 5.171, 1.291], [5.474, 6.794, 10.235], [5.161, 7.753, 2.876]], "Ta": [[1.399, 0.591, 1.227], [4.996, 5.553, 6.114], [6.374, 7.096, 4.235], [8.995, 7.483, 2.299], [4.171, 10.549, 8.797], [5.324, 6.825, 1.015], [4.813, 1.791, 6.575], [8.13, 9.681, 8.198], [1.962, 8.387, 10.662], [6.61, 1.576, 3.793], [1.855, 5.445, 1.531], [7.332, 9.834, 0.816], [10.775, 4.927, 6.043], [1.578, 2.082, 7.36], [3.946, 9.483, 2.456], [2.529, 1.576, 4.129], [8.013, 1.971, 7.245], [1.288, 7.713, 4.335]], "Ti": [[3.778, 9.65, 5.733], [4.525, 7.138, 8.657], [0.405, 3.248, 10.862], [8.376, 4.116, 3.415], [8.428, 9.981, 4.621], [6.092, 1.722, 0.144], [3.27, 2.979, 10.154], [6.252, 3.989, 8.808], [10.286, 1.592, 4.439], [7.85, 6.095, 7.57]]}}, "run_times": ["melt and quench on the learned potential PET-MAD-S 1.6 (with VASP's single points, to correct its pressure), 6 runs (99 to 102 atoms): 4,042 to 11,151 s each on 4 vCPUs (AMD EPYC, Intel Xeon).", "r²SCAN+rVV10 relaxation in VASP, 6 runs (99 to 102 atoms): 1,015 to 2,663 s each on 16 vCPUs (AMD EPYC, Intel Xeon).", "r²SCAN response to a field in VASP, 4 runs (99 to 102 atoms): 1,515 to 3,978 s each on 16 vCPUs (AMD EPYC, Intel Xeon).", "r²SCAN response to a field in VASP (again, by damped steps, as the Born charges had missed their sum rule), 2 runs (99 to 102 atoms): 2,876 to 5,661 s each on 16 vCPUs (AMD EPYC, Intel Xeon).", "r²SCAN+rVV10 force constants in VASP, 4 runs (99 to 102 atoms): 623 to 1,446 s each on 16 vCPUs (AMD EPYC, Intel Xeon).", "r²SCAN+rVV10 elastic constants in VASP, 6 runs (99 to 102 atoms): 1,005 to 1,626 s each on 16 vCPUs (AMD EPYC, Intel Xeon).", "HSE06 levels in VASP, 4 runs (99 to 102 atoms): 286 to 393 s each on 16 vCPUs (AMD EPYC, Intel Xeon).", "r²SCAN optical spectrum in VASP, 4 runs (99 to 102 atoms): 737 to 927 s each on 16 vCPUs (AMD EPYC, Intel Xeon)."]}